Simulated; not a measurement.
{"formula": "Zr2Pt2GaSb", "space_group": "I-42d", "property": "spin–orbit splittings at the band edges", "method": {"name": "r²SCAN with spin–orbit coupling", "program": "dft", "known_error": "In our tests on 11 semiconductors with no atom heavier than tellurium, r²SCAN's split-off energies were typically 5% under the measured ones (in Carrier and Wei, arXiv:cond-mat/0403409), while its gaps are usually too narrow, and its spin splittings have had only one test against measurement (Sakano et al., arXiv:1205.3005)."}, "notes": ["The bands, and so the gap, were made self-consistent with spin–orbit coupling, with no atom moved.", "Coordinates of k are in the reciprocal axes of the conventional cell.", "The remaining notes are on the crystal's structure and ground state.", "In an intermetallic compound, boride, carbide or silicide of a transition metal, the gap in r²SCAN can be too wide as well as too narrow.", "With spin–orbit coupling a gap in r²SCAN is usually too narrow, so it needn't be nearer the real one than the gap without."], "structure": {"cell": {"a": 6.292, "c": 12.567}, "sites": [["Zr", "8c", 0, 0, 0.2446], ["Pt", "8d", 0.2443, 0.25, 0.125], ["Ga", "4a", 0, 0, 0], ["Sb", "4b", 0, 0, 0.5]], "relaxed_in": "r²SCAN", "starting_structure": "a calculated one from the Open Quantum Materials Database"}, "values": {"r²SCAN_gap_without_the_coupling_eV": 1.21, "r²SCAN_gap_with_the_coupling_eV": 1.07, "valence_top_at": "near k = (0.01, 0.01, 0)", "conduction_bottom_at": "near k = (0.01, 0.01, 0)", "valence_spin_splitting_meV": 3, "conduction_spin_splitting_meV": 24, "conduction_spin_splitting_coefficient_α_eV_Å": 0.3}, "ground_state": {"method": "r²SCAN", "program": "dft", "energy_above_hull_meV_per_atom": 0, "magnetic_order": "none"}, "notes_on_the_results": {"notes": ["Without the coupling, the valence edge at Γ has three levels within 19 meV. With it, the second pair of levels there lies under 1 meV lower than the first, and the third 360 meV lower. The closest fit to one threefold level has a split-off energy of 360 meV. That doesn't count as a value, since without the coupling another level lies 344 meV lower, and the coupling here may be strong enough to mingle the two.", "Without the coupling, the conduction edge isn't a threefold level that lies clear of the other bands, so it gets no split-off energy.", "Spins at the valence edge: the band's two branches lie 3.4 meV apart. The edge lies 0.020 Å⁻¹ from Γ, where time reversal makes them meet, and under 1 meV higher than the band there. At Γ the level is fourfold, or nearly, so no one linear coefficient describes it. In the directions that were tried, a step of 0.004 Å⁻¹ parts the two levels nearest the gap as an α of up to 0.09 eV Å would, which doesn't count.", "Spins at the conduction edge: the band's two branches lie 24 meV apart. The edge lies 0.039 Å⁻¹ from Γ, where time reversal makes them meet, and 5.2 meV lower than the band there. Near Γ they part by 2αk, with a linear coefficient α of 0.30 eV Å across [0 0 1] and next to nothing along it. The spins turn the opposite way to k as k goes round the point, in Dresselhaus's pattern. Their component along any one axis makes up at most 50% of their squared length, with each direction of k weighted by its splitting squared. Rashba's pattern makes up 0% of the spins' squared length, with the same weights."]}, "run_times": {"this_property": ["r²SCAN+SOC single point with band energies (12 atoms, 36 k-points, with a search for the band edges over many further k-points): 47 s on 16 vCPUs (AMD EPYC)."]}}